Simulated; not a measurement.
{"formula": "CuInUTe3", "space_group": "Cmcm", "property": "band gap", "method": {"name": "HSE06, without phonons or spin–orbit coupling", "program": "dft", "known_error": "We have no test on such magnets, and in our tests on four magnetic dioxides of actinides HSE06 missed the measured gap by 0.3 eV on average."}, "notes": ["The least direct gap is taken within one spin.", "HSE06's band edges were sought on its k-mesh, at points where the ground state's bands lie at or near their edges, and where its own levels pointed to a narrower gap. So a place that symmetry doesn't fix is usually taken from those bands, and is only rough.", "HSE06 with spin–orbit coupling isn't set up here for magnets.", "Spin–orbit coupling, which is left out, splits a partly filled f shell, and may change this gap markedly.", "Coordinates of k are in the reciprocal axes of the conventional cell.", "The remaining notes are on the crystal's structure and ground state.", "A partly filled 5f shell has several states in r²SCAN, and a calculation can end in one that is up to 0.1 eV per atom above the lowest, with another gap and another ranking of the magnetic orders. In our tests, r²SCAN's volumes for metals with moments on uranium ran from 4% too small to 7% too large.", "DFT can miss strong correlation in the 5f bands of uranium, so the real states at the Fermi level may be quite different.", "r²SCAN+rVV10 can give a metal moments that are too large, or that the real one lacks, and can choose the wrong order."], "caution": "The crystal's structure or ground state is in some doubt; see the notes after the results.", "values": {"band_gap_eV": 0.6, "gap_type": "indirect", "valence_top_at": "Γ", "conduction_bottom_at": "near k = (0.4, 1, 0)", "least_direct_gap_eV": 1.08, "least_direct_gap_at": "Γ", "band_gap_with_spin_orbit_eV": null}, "structure": {"cell": {"a": 4.258, "b": 15.037, "c": 11.23}, "sites": [["Cu", "4c", 0, 0.4696, 0.25], ["In", "4c", 0, 0.7555, 0.25], ["U", "4a", 0, 0, 0], ["Te", "4c", 0, 0.0756, 0.25], ["Te", "8f", 0, 0.3625, 0.0661]], "relaxed_in": "r²SCAN+rVV10", "starting_structure": "a calculated one from the Open Quantum Materials Database"}, "ground_state": {"method": "r²SCAN+rVV10", "program": "dft", "energy_above_hull_meV_per_atom": 74, "band_gap_eV": 0.0, "band_gap_with_spin_orbit_eV": 0.0, "magnetic_order": "ferromagnetic", "kind_of_order_is_decided_in_this_method": false}, "notes_on_the_results": {"notes": ["Both edges belong to the majority spin.", "The structure was relaxed as a metal's, since r²SCAN+rVV10 leaves it no gap.", "The remaining notes are on the crystal's structure and ground state.", "The ground state's moments on uranium are the spins alone, without the orbital moments that spin–orbit coupling brings. The real moments on uranium, and their order, may be quite different, and in many such metals they vanish.", "The magnetic order is undecided, since the lowest states are too close to rank with confidence."]}, "run_times": {"this_property": ["HSE06 single point with band energies (12 atoms, 60 k-points, bands at 9 k-points, spin-polarised): 82 min on 16 vCPUs (Intel Xeon).", "HSE06 single point with band energies (12 atoms, 60 k-points, bands at 9 k-points, spin-polarised): 35 min on 32 vCPUs (Intel Xeon).", "PBEsol+U single point, 2 runs (12 atoms, 10 k-points, spin-polarised): 29 s to 2.3 min each on 4 vCPUs (Intel Xeon).", "PBEsol+U search for the lowest filling of the orbitals (12 atoms, 10 k-points, spin-polarised, light settings): 97 s on 4 vCPUs (Intel Xeon).", "Together these used 41 vCPU-hours."]}}